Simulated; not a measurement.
{"formula": "Cu6TaNbSe8", "space_group": "F-43m", "property": "point defect", "of": {"defect": "Ni on Nb's site"}, "method": {"name": "HSE06 supercell at one k-point, with the atoms held where r²SCAN left them after a search in PBEsol, and corrected for its size", "program": "VASP 6.6.1, with our DFT code for the band gap and the permittivities, and pydefect 0.10.1 for the correction", "known_error": "Twelve levels of V to Ni in five semiconductors, none an oxide or halide, lay 0.2 eV too near the valence band on average and up to 0.75."}, "notes": ["Where Ni has a partly filled d or f shell, its levels are less sure, since its structures and spins come from semilocal functionals, and a hybrid too can misplace such a shell.", "Only the nearest neighbours are listed, so longer bonds may be left out.", "The remaining notes are on the crystal's structure and ground state.", "r²SCAN puts Cu's and Ag's filled d levels too high, so such a compound's gap is typically 0.6 to 1.1 eV too narrow, and can close."], "caution": "Some of these results are doubtful; see the notes after them.", "values": {"host_band_gap_eV": 2.3, "stable_charges": [1, 0, -1, -2], "transition_levels": [{"charges": "+1/0", "above_valence_band_eV": 0.08, "below_conduction_band_eV": 2.22}, {"charges": "0/-1", "above_valence_band_eV": 0.96, "below_conduction_band_eV": 1.34}, {"charges": "-1/-2", "above_valence_band_eV": 1.76, "below_conduction_band_eV": 0.54}]}, "structure": {"cell": {"a": 11.33}, "sites": [["Cu", "24f", 0.2503, 0, 0], ["Ta", "4a", 0, 0, 0], ["Nb", "4b", 0.5, 0.5, 0.5], ["Se", "16e", 0.1245, 0.1245, 0.1245], ["Se", "16e", 0.6247, 0.6247, 0.6247]], "relaxed_in": "r²SCAN", "starting_structure": "a calculated one from the Materials Project"}, "ground_state": {"method": "r²SCAN", "program": "our DFT code", "energy_above_hull_meV_per_atom": 0, "magnetic_order": "none"}, "notes_on_the_results": {"notes": ["Charges from +1 to −3 were calculated, in a supercell of 64 atoms whose images lie 11.3 Å apart. There, at one mean-value k-point, away from Γ, VASP relaxed 23 defect structures with PBEsol, and then, with r²SCAN, the best at each charge that the defect held. A relaxation stops, often at its first step in the second functional, once it is predicted to gain under 4 meV more in the first or 8 meV in the second, and that gain is counted. One that runs out of steps may have up to 50 meV left. The size correction (after Kumagai and Oba) uses a static permittivity of 7.0.", "VASP then ran HSE06 on four of the defect's structures and on the perfect cell, with the atoms held. Those are the states that were stable in r²SCAN or might become so, with any other spin that lay lowest in PBEsol but that neither of the two could hold, and the hybrid hasn't tested any other charge. The valence-band top is the perfect cell's highest level, moved by r²SCAN's step from its k-point to the true top, and the gap of 2.3 eV is HSE06's by our DFT code. These values leave out spin–orbit coupling, which narrows the ground state's gap by 0.02 eV.", "As the Fermi level rises through the gap, the defect's charge goes from +1 to 0, then −1, then −2. (+1/0) lies 0.08 eV above the valence-band top and 2.22 eV below the conduction-band bottom. (0/−1) lies 0.96 eV above the valence-band top and 1.34 eV below the conduction-band bottom. (−1/−2) lies 1.76 eV above the valence-band top and 0.54 eV below the conduction-band bottom.", "Counting from the valence-band top, the study from r²SCAN's energies, in the same gap, has (+1/0) at 0.56 eV; (0/−1) at 1.31 eV; (−1/−2) at 1.98 eV.", "At a charge of −2, with three unpaired electrons and 54% of the atoms' spin on one Ni, it has 4 Se at 2.40 Å and 6 Cu at 2.79 Å, where Nb had 4 Se at 2.45 Å and 6 Cu at 2.83 Å. At a charge of −1, with two unpaired electrons and 63% of the atoms' spin on one Ni, it has 4 Se at 2.35 Å and 6 Cu at 2.72 to 2.94 Å, where Nb had 4 Se at 2.45 Å and 6 Cu at 2.83 Å. At a charge of 0, with one unpaired electron and 70% of the atoms' spin on one Ni, it has 4 Se at 2.32 Å and 6 Cu at 2.70 to 2.91 Å, where Nb had 4 Se at 2.45 Å and 6 Cu at 2.83 Å. At a charge of +1, it has 4 Se at 2.30 Å and 6 Cu at 2.77 to 2.84 Å, where Nb had 4 Se at 2.45 Å and 6 Cu at 2.83 Å.", "The level (+1/0) lies so near the valence-band top that the charge +1 may not be stable."]}, "run_times": {"this_property": ["Our DFT code, r²SCAN single point (16 atoms, 3×3×3 k-mesh): 14 s on 4 vCPUs (AMD EPYC).", "Our DFT code, HSE06 single point with band energies (16 atoms, 3×3×3 k-mesh, bands at 1 k-point): 56 s on 16 vCPUs (AMD EPYC).", "Our DFT code, r²SCAN single point with band energies (16 atoms, 4×4×4 k-mesh, bands at 4 k-points): 25 s on 4 vCPUs (AMD EPYC).", "Our DFT code, r²SCAN DFPT Γ-point phonons, permittivity and Born charges with their ground state (16 atoms, 4×4×4 k-mesh, further k-points of its own for the field's response): 63 s on 16 vCPUs (AMD EPYC).", "pydefect, finite-size charge corrections, 29 runs: 2 to 4 s each on 4 vCPUs, summing to 67 s.", "Its runs, timed or not, include those on the perfect crystal, and the semilocal search for the defect's structures."]}}